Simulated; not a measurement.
{"series": "A molecule breaks one of its bonds on a bare surface (the etchant: CF₃I)", "what_changes": "the surface and its site", "about": "These values are gathered from the members' own records, and the series may have further members that aren't given here. A pair of members is compared in the methods that have both. The methods disagree on it if two put it in opposite orders, each by more than any stated margin, and it's otherwise too close to tell if one is within that margin. Signs are counted likewise. A percentage is null where the mean size is within the margin. Agreement between methods doesn't show that they're right.", "quantities": [{"quantity": "the barrier from the lowest earlier minimum on the surface to the saddle, in eV"}, {"quantity": "the largest rise on the whole way from the reactants to the products, any desorption included, in eV"}, {"quantity": "the saddle's energy from the gas, in eV"}, {"quantity": "the adsorption energy, in eV", "methods_and_checks": ["Plane-wave PAW DFT on slabs in VASP 6.6.1, with no zero-point terms. A learned potential proposed the structures, r²SCAN+rVV10 converged them, and any other method is a single point on those. This sort of step hasn't been checked against measurements. Where 17 saddles from the same search were set against experiments, mostly for small molecules on silicon and metals, r²SCAN+rVV10's energy from the gas was off by 0.38 eV on average (70% of their mean size), and too low in 16. These checks, and any counts of repeated searches, are from calculations in our DFT code, another code. The quickest 26 of 28 steps that were searched afresh in both codes had the same sort of outcome, though in one a search found only a part of the path. Their r²SCAN+rVV10 barriers and other energies differed by a mean 0.018 eV (under 2%), and by at most 0.05 eV but for two reaction energies (0.13 and 0.28 eV), whose searches probably found different products. The other 2 weren't compared. RPBE has no dispersion term, so can put a state that dispersion binds, as it does a large adsorbed molecule, far too high. The methods' agreement is therefore also counted without it."], "members": [{"member": "a free monolayer of MoS₂, with one top S in 16 missing", "r²SCAN+rVV10": -0.37, "HSE06-D3(BJ)": -0.53, "rev-vdW-DF2": -0.36, "RPBE": 0.2}, {"member": "bare AlN(10-10)", "note": "Its own record lists a doubt. The lowest product is bonded to its own periodic image, in a chain along the surface. ", "r²SCAN+rVV10": -1.11, "HSE06-D3(BJ)": -1.25, "rev-vdW-DF2": -1.11, "RPBE": -0.49}, {"member": "bare Cu₂O(111)", "note": "Its own record lists a doubt. Its path starts after some of the surface's atoms have changed their bonds, whose barrier wasn't calculated.", "r²SCAN+rVV10": -1.08, "HSE06-D3(BJ)": -1.12, "rev-vdW-DF2": -0.96, "RPBE": -0.21}, {"member": "bare GaAs(110)", "note": "Its own record lists a doubt.", "r²SCAN+rVV10": -0.6, "HSE06-D3(BJ)": -0.72, "rev-vdW-DF2": -0.57, "RPBE": 0.08}, {"member": "bare GaN(10-10)", "r²SCAN+rVV10": -1.0, "HSE06-D3(BJ)": -1.08, "rev-vdW-DF2": -0.94, "RPBE": -0.3}, {"member": "bare Ge(100), with buckled dimers (p(2×2))", "note": "Its own record lists a doubt.", "r²SCAN+rVV10": -0.6, "HSE06-D3(BJ)": -0.64, "rev-vdW-DF2": -0.57, "RPBE": -0.02}, {"member": "bare Ge(111), with adatoms and rest atoms (2×2)", "note": "Its own record lists a doubt.", "r²SCAN+rVV10": -0.44, "HSE06-D3(BJ)": -0.5, "rev-vdW-DF2": -0.44, "RPBE": -0.06}, {"member": "bare MgO(100)", "note": "Its own record lists a doubt.", "r²SCAN+rVV10": -0.45, "rev-vdW-DF2": -0.33, "RPBE": 0.26}, {"member": "bare Si(100), with buckled dimers (p(2×2))", "note": "Its own record lists a doubt.", "r²SCAN+rVV10": -0.72, "HSE06-D3(BJ)": -0.71, "rev-vdW-DF2": -0.73, "RPBE": -0.2}, {"member": "bare Si₀.₅Ge₀.₅(100), with buckled dimers (p(2×2))", "note": "Its own record lists a doubt.", "r²SCAN+rVV10": -0.71, "HSE06-D3(BJ)": -0.73, "rev-vdW-DF2": -0.68, "RPBE": 0.01}, {"member": "bare amorphous Al₂O₃", "note": "Its own record lists a doubt.", "r²SCAN+rVV10": -0.57, "HSE06-D3(BJ)": -0.6, "rev-vdW-DF2": -0.51, "RPBE": -0.06}, {"member": "bare amorphous InGaZnO₄", "note": "Its own record lists a doubt.", "r²SCAN+rVV10": -1.06, "HSE06-D3(BJ)": -1.02, "rev-vdW-DF2": -0.92, "RPBE": -0.2}, {"member": "bare anatase TiO₂(101)", "r²SCAN+rVV10": -0.56, "HSE06-D3(BJ)": -0.63, "rev-vdW-DF2": -0.46, "RPBE": 0.24}, {"member": "bare bixbyite In₂O₃(111)", "r²SCAN+rVV10": -0.86, "HSE06-D3(BJ)": -0.85, "rev-vdW-DF2": -0.73, "RPBE": 0.06}, {"member": "bare hexagonal La₂O₃(0001)", "r²SCAN+rVV10": -0.57, "HSE06-D3(BJ)": -0.69, "rev-vdW-DF2": -0.52, "RPBE": 0.15}, {"member": "bare monoclinic ZrO₂(-111)", "r²SCAN+rVV10": -0.71, "HSE06-D3(BJ)": -0.76, "rev-vdW-DF2": -0.59, "RPBE": 0.29}, {"member": "bare rutile GeO₂(110)", "note": "Its own record lists a doubt.", "r²SCAN+rVV10": -0.77, "HSE06-D3(BJ)": -0.76, "rev-vdW-DF2": -0.68, "RPBE": 0.14}, {"member": "bare rutile SnO₂(110)", "note": "Its own record lists a doubt.", "r²SCAN+rVV10": -1.01, "HSE06-D3(BJ)": -1.03, "rev-vdW-DF2": -0.91, "RPBE": -0.09}, {"member": "bare wurtzite ZnO(10-10)", "r²SCAN+rVV10": -0.92, "HSE06-D3(BJ)": -0.96, "rev-vdW-DF2": -0.84, "RPBE": -0.24}, {"member": "bare α-Al₂O₃(0001)", "note": "Its own record lists a doubt.", "r²SCAN+rVV10": -0.66, "HSE06-D3(BJ)": -0.73, "rev-vdW-DF2": -0.58, "RPBE": -0.03}, {"member": "bare α-Al₂O₃(1-102)", "r²SCAN+rVV10": -0.76, "HSE06-D3(BJ)": -0.79, "rev-vdW-DF2": -0.63, "RPBE": 0.2}, {"member": "bare β-Ga₂O₃(010)", "note": "Its own record lists a doubt.", "r²SCAN+rVV10": -0.97, "HSE06-D3(BJ)": -0.95, "rev-vdW-DF2": -0.86, "RPBE": -0.15}, {"member": "bare β-Si₃N₄(0001)", "note": "Its own record lists a doubt.", "r²SCAN+rVV10": -1.23, "HSE06-D3(BJ)": -1.32, "rev-vdW-DF2": -1.2, "RPBE": -0.42}, {"member": "bare β-Si₃N₄(10-10)", "note": "Its own record lists a doubt.", "r²SCAN+rVV10": -0.81, "HSE06-D3(BJ)": -0.86, "rev-vdW-DF2": -0.77, "RPBE": -0.17}]}, {"quantity": "the reaction energy, in eV", "methods_and_checks": ["Plane-wave PAW DFT on slabs in VASP 6.6.1, with no zero-point terms. A learned potential proposed the structures, r²SCAN+rVV10 converged them, and any other method is a single point on those. This sort of step hasn't been checked against measurements. Where 17 saddles from the same search were set against experiments, mostly for small molecules on silicon and metals, r²SCAN+rVV10's energy from the gas was off by 0.38 eV on average (70% of their mean size), and too low in 16. These checks, and any counts of repeated searches, are from calculations in our DFT code, another code. The quickest 26 of 28 steps that were searched afresh in both codes had the same sort of outcome, though in one a search found only a part of the path. Their r²SCAN+rVV10 barriers and other energies differed by a mean 0.018 eV (under 2%), and by at most 0.05 eV but for two reaction energies (0.13 and 0.28 eV), whose searches probably found different products. The other 2 weren't compared. RPBE has no dispersion term, so can put a state that dispersion binds, as it does a large adsorbed molecule, far too high. The methods' agreement is therefore also counted without it. A member's note names its product. In a plain one just one of the gas's bonds has parted, no halogen has taken the site of one of the surface's anions, and no two of those have bonded. A product that has reacted further can lie far lower, and so doesn't compare with plain ones."], "members": [{"member": "a free monolayer of MoS₂, with one top S in 16 missing", "note": "The path's own product is lower, but only has the bond stretched, for -0.01 eV in r²SCAN+rVV10, and the value is to the lowest product found in which it has parted. The lowest product found with no other bond of the gas parted is CF₃ + I.", "r²SCAN+rVV10": 0.4, "HSE06-D3(BJ)": -0.08, "rev-vdW-DF2": 0.2}, {"member": "bare AlN(10-10)", "note": "Its own record lists a doubt. The value isn't for a plain product, since two of the gas's bonds have parted. The lowest product is bonded to its own periodic image, in a chain along the surface. A separate search gave no usable product with just one of the gas's bonds parted. Its path ends as CF₂ (on 1 Al) + F (on 1 Al) + I (on 1 Al), where the CF₂ is held only through its F, with no bond from its C to the surface. It's to the lowest product found, which is at another bond or site than the path. The lowest product also has Al86–N91 formed, and Al86–N92 parted, which its energy includes. The lowest product found with the same fragments as the path's end is CF₂ (on 1 N) + F (on 1 Al) + I (on 2 Al).", "r²SCAN+rVV10": -4.77, "HSE06-D3(BJ)": -4.82, "rev-vdW-DF2": -4.43, "RPBE": -3.58}, {"member": "bare Cu₂O(111)", "note": "Its own record lists a doubt. Its path starts after some of the surface's atoms have changed their bonds, whose barrier wasn't calculated. Its path ends as CF₃ (on 1 O) + I (on 1 Cu), with the surface's Cu62–Cu82, Cu78–Cu90 and Cu80–Cu88 formed. DFT also met a lower product, in which the slab has rebuilt, with its atoms moving by up to 1.9 Å, for a reaction energy of -3.06 eV in r²SCAN+rVV10.", "r²SCAN+rVV10": -2.43, "HSE06-D3(BJ)": -2.57, "rev-vdW-DF2": -2.0, "RPBE": -1.07}, {"member": "bare GaAs(110)", "note": "Its own record lists a doubt. Its path ends as CF₃ (on 1 As) + I (on 1 Ga).", "r²SCAN+rVV10": -1.9, "HSE06-D3(BJ)": -2.04, "rev-vdW-DF2": -1.7, "RPBE": -0.87}, {"member": "bare GaN(10-10)", "note": "Its path ends as CF₃ (on 1 Ga) + I (on 1 Ga), where the CF₃ is held only through its F, with no bond from its C to the surface. It's to the lowest product found, which is at another bond or site than the path. The path's own is +0.11 eV in r²SCAN+rVV10. The lowest product found with no other bond of the gas parted is CF₃ (on 1 Ga and 1 N) + I (on 1 Ga).", "r²SCAN+rVV10": -3.73, "HSE06-D3(BJ)": -3.74, "rev-vdW-DF2": -3.28, "RPBE": -2.22}, {"member": "bare Ge(100), with buckled dimers (p(2×2))", "note": "Its own record lists a doubt. Its path ends as CF₃ (on 1 Ge) + I (on 1 Ge).", "r²SCAN+rVV10": -2.76, "HSE06-D3(BJ)": -2.84, "rev-vdW-DF2": -2.43, "RPBE": -1.84}, {"member": "bare Ge(111), with adatoms and rest atoms (2×2)", "note": "Its own record lists a doubt. Its path ends as CF₃ (on 1 Ge) + I (on 1 Ge). It's to the lowest product found, which is at another bond or site than the path. The lowest product found with no other bond of the gas parted is CF₃ (on 1 Ge) + I (on 1 Ge), with the surface's Ge54–Ge74 parted.", "r²SCAN+rVV10": -2.48, "HSE06-D3(BJ)": -2.62, "rev-vdW-DF2": -2.09, "RPBE": -1.41}, {"member": "bare MgO(100)", "note": "Its own record lists a doubt. Its path ends as CF₃ (on 2 Mg and 1 O) + I (on 2 Mg), with the surface's Mg33–O81 parted.", "r²SCAN+rVV10": -1.66, "HSE06-D3(BJ)": -1.86, "rev-vdW-DF2": -1.27, "RPBE": -0.58}, {"member": "bare Si(100), with buckled dimers (p(2×2))", "note": "Its own record lists a doubt. Its path ends as CF₃ (on 1 Si) + I (on 1 Si). It's to the lowest product found, which is at another bond or site than the path. The path's own is -3.41 eV in r²SCAN+rVV10. The lowest product found with no other bond of the gas parted is another form of CF₃ (on 1 Si) + I (on 1 Si).", "r²SCAN+rVV10": -3.58, "HSE06-D3(BJ)": -3.63, "rev-vdW-DF2": -3.33, "RPBE": -2.69}, {"member": "bare Si₀.₅Ge₀.₅(100), with buckled dimers (p(2×2))", "note": "Its own record lists a doubt. Its path ends as CF₃ (on 1 Ge) + I (on 1 Si).", "r²SCAN+rVV10": -3.03, "HSE06-D3(BJ)": -3.11, "rev-vdW-DF2": -2.66, "RPBE": -2.05}, {"member": "bare amorphous Al₂O₃", "note": "Its own record lists a doubt. Its path ends as CF₃ (on 1 O) + I (on 1 Al), with the surface's O50–Al88 and O56–Al88 formed, and O67–Al75 parted. It's to the lowest product found, which is at another bond or site than the path. The path's own is -1.86 eV in r²SCAN+rVV10. The lowest product also has O50–Al88 and O56–Al88 formed, and O67–Al75 parted, which its energy includes. The lowest product found with no other bond of the gas parted is another form of CF₃ (on 1 O) + I (on 1 Al).", "r²SCAN+rVV10": -2.93, "HSE06-D3(BJ)": -2.99, "rev-vdW-DF2": -2.69, "RPBE": -1.89}, {"member": "bare amorphous InGaZnO₄", "note": "Its own record lists a doubt. Its path ends as CF₃ (on 1 O) + I (on 2 Zn). It's to the lowest product found, which is at another bond or site than the path. The path's own is -3.02 eV in r²SCAN+rVV10. The lowest product also has In63–O74 formed, and In63–O72 and In63–O76 parted, which its energy includes. The lowest product found with no other bond of the gas parted is CF₃ (on 1 In and 1 O) + I (on 1 In and 1 Zn).", "r²SCAN+rVV10": -3.45, "HSE06-D3(BJ)": -3.48, "rev-vdW-DF2": -3.03, "RPBE": -2.28}, {"member": "bare anatase TiO₂(101)", "note": "Its path ends as CF₃ (on 1 O and 1 Ti) + I (on 1 Ti).", "r²SCAN+rVV10": -1.41, "HSE06-D3(BJ)": -1.42, "rev-vdW-DF2": -1.09, "RPBE": -0.05}, {"member": "bare bixbyite In₂O₃(111)", "note": "Its path ends as CF₃ (on 1 O) + I (on 3 In).", "r²SCAN+rVV10": -3.71, "HSE06-D3(BJ)": -3.83, "rev-vdW-DF2": -3.21, "RPBE": -2.14}, {"member": "bare hexagonal La₂O₃(0001)", "note": "It ends as CF₃ (on 2 La and 1 O) + I (on 3 La), with the surface's La58–O85 formed.", "r²SCAN+rVV10": -3.18, "HSE06-D3(BJ)": -3.48, "rev-vdW-DF2": -2.73, "RPBE": -1.91}, {"member": "bare monoclinic ZrO₂(-111)", "note": "Its path ends as CF₃ (on 1 O and 1 Zr) + I (on 2 Zr). It's to the lowest product found, which is at another bond or site than the path. The path's own is -2.97 eV in r²SCAN+rVV10. r²SCAN+rVV10 chose that product, and in RPBE the record's other one is lower. The lowest product found with no other bond of the gas parted is another form of CF₃ (on 1 O and 1 Zr) + I (on 2 Zr).", "r²SCAN+rVV10": -3.04, "HSE06-D3(BJ)": -3.18, "rev-vdW-DF2": -2.59, "RPBE": -1.32}, {"member": "bare rutile GeO₂(110)", "note": "Its own record lists a doubt. Its path ends as CF₃ (on 1 O) + I (on 1 Ge).", "r²SCAN+rVV10": -1.9, "HSE06-D3(BJ)": -1.92, "rev-vdW-DF2": -1.56, "RPBE": -0.36}, {"member": "bare rutile SnO₂(110)", "note": "Its own record lists a doubt. Its path ends as CF₃ (on 1 O and 1 Sn) + I (on 1 Sn).", "r²SCAN+rVV10": -2.93, "rev-vdW-DF2": -2.47, "RPBE": -1.32}, {"member": "bare wurtzite ZnO(10-10)", "note": "Its path ends as CF₃ (on 1 O) + I (on 2 Zn). It's to the lowest product found, which is at another bond or site than the path. The path's own is -3.09 eV in r²SCAN+rVV10. The lowest product also has Zn113–O122 formed, and Zn113–O121 parted, which its energy includes. The lowest product found with no other bond of the gas parted is CF₃ (on 1 O and 1 Zn) + I (on 2 Zn).", "r²SCAN+rVV10": -3.14, "HSE06-D3(BJ)": -3.22, "rev-vdW-DF2": -2.7, "RPBE": -1.94}, {"member": "bare α-Al₂O₃(0001)", "note": "Its own record lists a doubt. Its path ends as CF₃ (on 1 O) + I (on 1 Al), with the surface's O83–Al139 and O98–Al139 formed. It's to the lowest product found, which is at another bond or site than the path. The lowest product also has O79–Al135, O86–Al135 and O94–Al135 formed, which its energy includes. The lowest product found with no other bond of the gas parted is CF₃ (on 1 Al and 1 O) + I (on 1 Al).", "r²SCAN+rVV10": -1.89, "HSE06-D3(BJ)": -1.95, "rev-vdW-DF2": -1.56, "RPBE": -0.72}, {"member": "bare α-Al₂O₃(1-102)", "note": "Its path ends as CF₃ (on 1 Al and 1 O) + I (on 2 Al).", "HSE06-D3(BJ)": -2.09, "rev-vdW-DF2": -1.75, "RPBE": -0.74}, {"member": "bare β-Ga₂O₃(010)", "note": "Its own record lists a doubt. Its path ends as CF₃ (on 1 O) + I (on 2 Ga), with the surface's Ga103–O109 formed, and Ga85–O115 and Ga103–O115 parted. It's to the lowest product found, which is at another bond or site than the path. The path's own is -3.31 eV in r²SCAN+rVV10. The lowest product also has Ga88–O110 parted, which its energy includes. r²SCAN+rVV10 chose that product, and in RPBE the record's other one is lower. The lowest product found with no other bond of the gas parted is CF₃ (on 1 Ga and 1 O) + I (on 2 Ga).", "r²SCAN+rVV10": -3.49, "HSE06-D3(BJ)": -3.47, "rev-vdW-DF2": -3.0}, {"member": "bare β-Si₃N₄(0001)", "note": "Its own record lists a doubt. Its path ends as CF₂ (on 1 N) + F (on 1 Si) + I (on 1 Si). That has reacted further, for -5.14 eV in r²SCAN+rVV10, and the value is to the lowest product found that hasn't. The lowest product also has Si86–N101 formed, which its energy includes. The lowest product found with no other bond of the gas parted is CF₃ (on 1 N) + I (on 1 Si).", "HSE06-D3(BJ)": -3.18, "rev-vdW-DF2": -2.96, "RPBE": -1.81}, {"member": "bare β-Si₃N₄(10-10)", "note": "Its own record lists a doubt. It ends as CF₃ (on 1 N) + I (on 1 Si), with the surface's N44–Si80 parted.", "r²SCAN+rVV10": -4.39, "HSE06-D3(BJ)": -4.45, "rev-vdW-DF2": -4.05, "RPBE": -3.05}]}]}